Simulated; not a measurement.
{"formula": "BaSrGe", "space_group": "Pnma", "property": "Seebeck coefficient against doping and temperature", "of": {"carriers": "holes"}, "method": {"name": "Boltzmann equation at a constant relaxation time, on r²SCAN's bands with spin–orbit coupling", "program": "The DFT code and BoltzTraP2 26.3.1", "known_error": "In our tests on 18 doped crystals with gaps under 1 eV in r²SCAN, it missed 76 measured coefficients by 24 μV/K in the median, and nine in ten by under 100. Our checks add no k-points between the lines that a note describes, so a value can occasionally be off by several times what they show, above all where many bands cross near an edge, as in a supercell."}, "notes": ["The undoped values hang on the gap, and the coefficient above all on the assumption that electrons and holes have the same relaxation time.", "Each mass is that of one parabolic band with as many holes and the same conductivity or Seebeck coefficient. Those are of the holes alone, and count the undoped crystal's own among them.", "The values without an axis are for grains of all orientations side by side.", "While one sign of carrier conducts, the coefficient depends on how the relaxation time changes with energy, and not on its length. The second set of values has scattering in proportion to the density of states, which in doped crystals missed measurements by more, nearly always falling short, and sometimes had the wrong sign.", "Doping only moves the Fermi level in the static crystal's bands, which is crude at 10²¹ per cm³. Phonon drag and polarons are left out, and whether the crystal can be so doped or so heated isn't calculated."], "caution": "Some of these results are doubtful; see the notes after them.", "values": {"net_doping_per_cm3": [1e+18, 1e+19, 1e+20, 1e+21], "seebeck_coefficient_microvolt_per_K": {"300 K": [364, 196, 64, 37], "600 K": [22, 229, 129, 67], "900 K": [-41, 39, 183, 100]}, "seebeck_coefficient_with_scattering_by_density_of_states_microvolt_per_K": {"300 K": [277, 140, 19, -71], "600 K": [-109, 97, 56, -62], "900 K": [-99, -71, 67, -32]}, "seebeck_coefficient_by_axis_microvolt_per_K": {"a": {"300 K": [378, 224, 89, 46], "600 K": [-12, 253, 170, 90], "900 K": [-39, 52, 230, 129]}, "b": {"300 K": [362, 191, 58, 21], "600 K": [46, 227, 116, 44], "900 K": [-27, 49, 165, 74]}, "c": {"300 K": [370, 224, 85, null], "600 K": [-93, 214, 161, 122], "900 K": [-116, -34, 222, 156]}}, "conductivity_over_relaxation_time_1e18_per_ohm_m_s": {"300 K": [0.11, 0.99, 6.7, 21], "600 K": [0.46, 0.82, 5.4, 19], "900 K": [1.4, 1.4, 3.7, 16]}, "conductivity_over_relaxation_time_by_axis_1e18_per_ohm_m_s": {"a": {"300 K": [0.031, 0.29, 2.8, 18], "600 K": [0.2, 0.32, 2.5, 15], "900 K": [0.71, 0.69, 2.0, 12]}, "b": {"300 K": [0.28, 2.5, 15, 37], "600 K": [1.0, 1.9, 12, 34], "900 K": [3.0, 3.0, 8.1, 29]}, "c": {"300 K": [0.02, 0.19, 1.8, null], "600 K": [0.16, 0.21, 1.6, 8.3], "900 K": [0.6, 0.54, 1.2, 7.2]}}, "undoped_seebeck_coefficient_microvolt_per_K": {"300 K": -40, "600 K": -32, "900 K": -50}, "undoped_seebeck_coefficient_with_scattering_by_density_of_states_microvolt_per_K": {"300 K": -234, "600 K": -132, "900 K": -101}, "undoped_seebeck_coefficient_by_axis_microvolt_per_K": {"a": {"300 K": -163, "600 K": -67, "900 K": -49}, "b": {"300 K": 4, "600 K": -6, "900 K": -35}, "c": {"300 K": -221, "600 K": -141, "900 K": -124}}, "undoped_conductivity_over_relaxation_time_1e18_per_ohm_m_s": {"300 K": 0.03, "600 K": 0.46, "900 K": 1.4}, "undoped_conductivity_over_relaxation_time_by_axis_1e18_per_ohm_m_s": {"a": {"300 K": 0.012, "600 K": 0.21, "900 K": 0.71}, "b": {"300 K": 0.069, "600 K": 1.0, "900 K": 3.0}, "c": {"300 K": 0.009, "600 K": 0.17, "900 K": 0.61}}, "undoped_carriers_of_each_sign_per_cm3": {"300 K": 1.2e+17, "600 K": 2.5e+18, "900 K": 1.2e+19}, "fermi_level_below_the_valence_band_top_eV": {"300 K": [-0.05, 0.01, 0.14, 0.36], "600 K": [-0.11, -0.05, 0.1, 0.32], "900 K": [-0.14, -0.11, 0.03, 0.26]}, "conductivity_mass_in_electron_masses": {"300 K": [0.27, 0.28, 0.42, 1.3], "600 K": [0.38, 0.4, 0.52, 1.5], "900 K": [0.65, 0.66, 0.79, 1.8]}, "seebeck_mass_in_electron_masses": {"300 K": [0.43, 0.43, 0.47, 1.2], "600 K": [0.48, 0.48, 0.53, 1.2], "900 K": [0.64, 0.65, 0.71, 1.2]}, "highest_power_factor_over_relaxation_time_1e10_W_per_m_K2_s": {"300 K": 4.0, "600 K": 9.1, "900 K": 16}, "doping_at_that_power_factor_per_cm3": {"300 K": 2e+19, "600 K": 7e+19, "900 K": 1e+21}, "seebeck_coefficient_at_that_power_factor_microvolt_per_K": {"300 K": 153, "600 K": 148, "900 K": 100}, "gap_of_these_bands_eV": 0.19}, "structure": {"cell": {"a": 8.626, "b": 5.272, "c": 9.626}, "sites": [["Ba", "4c", 0.0257, 0.25, 0.1753], ["Sr", "4c", 0.1447, 0.25, 0.5796], ["Ge", "4c", 0.2671, 0.25, 0.8978]], "relaxed_in": "r²SCAN", "starting_structure": "a calculated one from the Open Quantum Materials Database"}, "ground_state": {"method": "r²SCAN", "program": "dft", "energy_above_hull_meV_per_atom": 0, "magnetic_order": "none"}, "notes_on_the_results": {"notes": ["The undoped crystal's own electrons and holes change the coefficient by 10 μV/K or more up to 10¹⁸ per cm³ at 300 K, up to 10¹⁹ at 600 K and up to 10²⁰ at 900 K, and the second set's often at heavier doping and lower temperature too. Those values, of which some even have their sign reversed, hang on the gap, and on giving electrons and holes the same relaxation time. r²SCAN usually makes a gap too narrow. HSE06 gives these bands a gap of 0.36 eV.", "The bands have a gap of 0.19 eV, against a gap of 0.19 eV without spin–orbit coupling.", "Within 0.3 eV of their top, the valence bands have maxima at Γ (one valley) and at Γ (one valley, 0.29 eV lower).", "The sums count the calculated bands' states within 1.2 eV of the band edges, with BoltzTraP2's limit on the Fermi function's argument (fd._FD_XMAX) set to 60. For the second set, our script finds the mean squared velocity at each energy in bins of 0.005 meV, on up to eight randomly shifted k-meshes.", "BoltzTraP2 interpolated the bands from 288 k-points that symmetry leaves distinct, and misses further points near the edges by about 1 meV. The crystal's lattice planes lie up to 9.6 Å apart, so each k-point near a band edge was put on a line of 12 across the zone, at right angles to those planes. As a check, the sums were repeated with lines of half as many, and with a Fourier series that is smoother from one line to the next, and on a coarser mesh of the interpolated bands, each time with other random shifts. That changes the given tables of Seebeck coefficients and conductivities by 5% or less, with a coefficient's size taken as at least 86 μV/K and at most 500. Any that it changes by over 5%, or doesn't give, is null, as is an axis's coefficient wherever its conductivity is. So is any mass or power factor that rests on one, or itself changes by over 10%, or whose best doping isn't settled.", "The highest power factor is sought among the dopings of 10¹⁷ to 10²¹ per cm³ that give the coefficient the carriers' own sign, and leave the Fermi level within 0.5 eV of the gap. At 900 K it is still rising at one of those limits.", "The remaining notes are on the crystal's structure and ground state.", "Learned potentials relaxed some other structures of this formula and put them higher, and DFT didn't calculate them, so one may still be lower.", "In r²SCAN, a gap as narrow as this crystal's is often half the real one, or less."]}, "run_times": {"this_property": ["r²SCAN+SOC single point with band energies, 4 runs (12 atoms, 54 k-points): from 24 s (bands at 20 k-points) to 53 s (bands at 34 k-points) on 16 vCPUs (Intel Xeon), summing to 2.5 min.", "r²SCAN+SOC single point with band energies (12 atoms, 54 k-points, bands at 217 k-points): 4.8 min on 16 vCPUs (Intel Xeon).", "BoltzTraP2, band interpolation and Boltzmann transport, 4 runs (12 atoms, 15 bands): from 10 s to 29 s (both of those: 288 irreducible k-points) on 4 vCPUs (AMD EPYC), summing to 70 s.", "BoltzTraP2, band interpolation and search for valleys (12 atoms, 15 bands, 77 irreducible k-points): 2 s on 4 vCPUs (AMD EPYC).", "Together these used 2.0 vCPU-hours."]}}